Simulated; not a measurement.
{"formula": "Cu9O2(PO4)4(OH)2", "space_group": "P-1", "property": "magnetic ground state among collinear orders", "method": {"name": "r²SCAN+U (U = 3 eV on Cu)", "program": "dft", "known_error": "It can choose the wrong order, or give one to a crystal that really has none, and on three antiferromagnets of divalent Cu in our tests, r²SCAN with a U made the strongest coupling 1.3 to 1.9 times the measured one. Its competing phases and elements may have used any of our builds. Put on one zero, their energies agreed within 0.13 meV per atom in nine of ten, but about one magnetic run in fifty ended in another state."}, "notes": ["The moments are spins alone, and a site's is that within a sphere whose radius is about 0.4 of its atom's shortest bond.", "A label such as Cu1 counts that element's sites, in the structure's order.", "In our tests on ten oxides and oxychlorides of divalent Cu, the gap in r²SCAN with a U missed measured ones by 0.4 eV on average, and was from 1.0 too narrow to 0.4 too wide."], "caution": "Some of these results are doubtful; see the notes after them.", "values": {"magnetic_order": "antiferromagnetic", "kind_of_order_is_decided_in_this_method": true, "net_moment_μB_per_formula_unit": 0.0, "site_moments_μB": {"Cu1": [0.69, -0.69], "Cu2": [0.71, -0.71], "Cu3": [0.72, -0.72], "Cu4": [0.73, -0.73], "Cu5": [0.71, -0.71], "O1": [0.04, -0.04], "O2": [0.03, -0.03], "O3": [0.07, -0.07], "O4": [0.16, -0.16], "O6": [0.05, -0.05], "O7": [0.04, -0.04], "O8": [0.05, -0.05], "O9": [0.04, -0.04]}, "list_of_orders": [{"order": "the ground state's order (spins opposed in none of the Cu2–Cu5 pairs at 2.86 Å, none of the Cu1–Cu5 pairs at 2.98 Å, none of the Cu3–Cu3 pairs at 3.02 Å and all of the Cu2–Cu2 pairs at 3.06 Å)", "energy_meV_per_magnetic_atom": -15.2}, {"order": "spins opposed in none of the Cu2–Cu5 pairs at 2.86 Å, none of the Cu1–Cu5 pairs at 2.98 Å, all of the Cu3–Cu3 pairs at 3.02 Å and none of the Cu2–Cu2 pairs at 3.06 Å", "energy_meV_per_magnetic_atom": -13.9}, {"order": "spins opposed in none of the Cu2–Cu5 pairs at 2.86 Å, all of the Cu1–Cu5 pairs at 2.98 Å, none of the Cu3–Cu3 pairs at 3.02 Å and all of the Cu2–Cu2 pairs at 3.06 Å", "energy_meV_per_magnetic_atom": -13.8}, {"order": "spins opposed in all of the Cu2–Cu5 pairs at 2.86 Å, none of the Cu1–Cu5 pairs at 2.98 Å, none of the Cu3–Cu3 pairs at 3.02 Å and none of the Cu2–Cu2 pairs at 3.06 Å", "energy_meV_per_magnetic_atom": -9.6}, {"order": "parallel spins", "energy_meV_per_magnetic_atom": 0}]}, "structure": {"cell": {"a": 5.926, "b": 8.17, "c": 8.845, "alpha": 113.65, "beta": 102.49, "gamma": 94.31}, "sites": [["Cu", "1a", 0, 0, 0], ["Cu", "2i", 0.0256, 0.3227, 0.3569], ["Cu", "2i", 0.1804, 0.4009, 0.0565], ["Cu", "2i", 0.3179, 0.217, 0.6798], ["Cu", "2i", 0.4337, 0.179, 0.2887], ["H", "2i", 0.1307, 0.0438, 0.3784], ["P", "2i", 0.2002, 0.753, 0.4064], ["P", "2i", 0.3386, 0.7283, 0.9703], ["O", "2i", 0.0091, 0.8255, 0.3147], ["O", "2i", 0.0851, 0.5985, 0.4386], ["O", "2i", 0.1555, 0.5667, 0.9452], ["O", "2i", 0.1644, 0.2431, 0.1669], ["O", "2i", 0.221, 0.1697, 0.4343], ["O", "2i", 0.2736, 0.9093, 0.0775], ["O", "2i", 0.3331, 0.9066, 0.583], ["O", "2i", 0.3332, 0.7121, 0.7903], ["O", "2i", 0.3667, 0.6729, 0.2953], ["O", "2i", 0.414, 0.2824, 0.9357]], "relaxed_in": "r²SCAN+U (U = 3 eV on Cu)", "starting_structure": "a measured one from the Crystallography Open Database"}, "ground_state": {"method": "r²SCAN+U", "program": "dft", "energy_above_hull_meV_per_atom": 0}, "notes_on_the_results": {"notes": ["By their coarse meshes of k-points, the list's energies can be several meV off.", "Spins are parallel out to 3.01 Å, and opposed in all of the Cu2–Cu2 pairs at 3.08 Å and in none of the Cu1–Cu2 pairs at 3.16 Å.", "This is the lowest state found from 63 collinear starts. The list's distances and energies, per Cu, are from rougher runs with fewer k-points, on the structure relaxed from parallel spins. With the two compared states relaxed and with the full k-points, this state lies 15.7 meV per Cu below parallel spins. The list leaves out further states, from −13.7 up.", "The electrons with a U may settle in several states, and this is the lowest that a search found in this cell."]}}